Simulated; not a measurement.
{"formula": "Ba3V2S7", "space_group": "P6_3", "property": "infrared spectrum", "method": {"name": "r²SCAN+rVV10, from the harmonic vibrations at Γ and the Born charges, with those charges from Berry phases, and with the electronic permittivity in PBEsol+U (U = 2.4 eV on V)", "program": "dft", "known_error": "In our tests of r²SCAN on 200 measured infrared and Raman lines of 41 crystals, half of the frequencies were within 1.6% and nine in ten within 7%, soft ones worst, but no intensity was compared with a measurement; none of those tests was on a magnet."}, "notes": ["By symmetry, the optical modes are 12E2, seen in Raman spectra alone; 11A + 11E1, seen in both Raman and infrared spectra; and 12B, seen in neither.", "Only a few kinds of bond are examined in naming a mode's motion, so it may also stretch others.", "The magnetic order has less symmetry than the atoms, and the modes are averaged over its domains, so any splitting that it causes is left out.", "The lines are at their harmonic, transverse frequencies. Stability away from Γ wasn't calculated. Intensities are areas, averaged over directions and for a mole of the formula as it's written. A relative one has the largest as 100, and is null where symmetry forbids the line. Brackets give the direction of the field that is absorbed. Only the main shares of the kinetic energy are given.", "The remaining notes are on the crystal's structure and ground state.", "r²SCAN+rVV10 can choose the wrong magnetic order, or give one to a crystal that really has none."], "caution": "Some of these results are doubtful; see the notes after them.", "values": {"infrared_active_lines": 22, "strongest_line_cm-1": null}, "structure": {"cell": {"a": 11.106, "c": 5.941}, "sites": [["Ba", "6c", 0.1264, 0.3655, 0], ["V", "2a", 0, 0, 0.239], ["V", "2b", "1/3", "2/3", 0.5666], ["S", "2b", "1/3", "2/3", 0.209], ["S", "6c", 0.0685, 0.2021, 0.4884], ["S", "6c", 0.1262, 0.5967, 0.6871]], "relaxed_in": "r²SCAN+rVV10", "starting_structure": "a guess, made by putting other elements into another crystal's structure, and relaxing or resizing it with learned potentials"}, "ground_state": {"method": "r²SCAN+rVV10", "program": "dft", "energy_above_hull_meV_per_atom": 0, "magnetic_order": "ferromagnetic", "kind_of_order_is_decided_in_this_method": false}, "notes_on_the_results": {"notes": ["HSE06 gave no electronic permittivity. The electrons, or their response, did not reach self-consistency. So PBEsol stood in for HSE06, with a U of 2.4 eV on V. In our tests PBEsol+U's value was 8 to 34% above HSE06's in seven magnets, and 81% in one with a narrow gap, so it doesn't compare well with another crystal's in HSE06. In r²SCAN+rVV10 the gap is only 0.27 eV, under the 0.3 eV that we ask of an infrared spectrum. So the spectrum's numbers are only as calculated, and none but the number of lines counts as a value.", "The second strongest line, at 214 cm⁻¹, is 86% as strong as the strongest, so a small error could make them change places.", "The Born charges, as means over directions and each element's atoms, are 2.78 for Ba, 2.68 for V and −1.96 for S. A line's dipole needn't follow from the mean Born charges, since their principal values run from 1.97 to 3.75 for Ba, from 1.61 to 4.22 for V and from −3.44 to −0.91 for S.", "The remaining notes are on the crystal's structure and ground state.", "The magnetic order is undecided, since the lowest states are too close to rank with confidence.", "A distortion to a lower symmetry shifts atoms by up to 0.02 Å, which is averaged out in the structure that is given.", "Calculated moments can open a gap as narrow as this crystal's in one that is really a metal, as r²SCAN's do in TaSe₂, though a real gap may also be wider."]}, "run_times": {"this_property": ["r²SCAN+rVV10 finite-difference Γ-point phonons with their ground state (24 atoms, 64 k-points, spin-polarised): 53 min on 16 vCPUs (AMD EPYC).", "r²SCAN+rVV10 single point with Berry-phase polarisation, 73 runs (24 atoms, 112 k-points, spin-polarised): 71 s to 5.0 min each on 16 vCPUs, summing to 2.8 h.", "HSE06 single point (24 atoms, 12 k-points, spin-polarised): 2.6 min on 16 vCPUs (AMD EPYC).", "HSE06 DFPT permittivity and Born charges with their ground state, stopped by an error, 2 runs (24 atoms, 12 k-points, spin-polarised): 20 to 22 min each on 32 vCPUs (Intel Xeon).", "PBEsol+U single point, 3 runs (24 atoms, spin-polarised): from 24 s to 41 s (both of those: 12 k-points, light settings) on 4 vCPUs, summing to 1.7 min.", "PBEsol+U single point, 2 runs (24 atoms, spin-polarised): 18 s (16 k-points) and 62 s (64 k-points) on 16 vCPUs (AMD EPYC).", "PBEsol+U search for the lowest filling of the orbitals, 2 runs (24 atoms, 9 k-points, spin-polarised, light settings): 69 s to 8.6 min each on 4 vCPUs.", "PBEsol+U single point with band energies, 2 runs (24 atoms, 64 k-points, spin-polarised): 66 s (bands at 29 k-points) and 2.5 min (bands at 139 k-points) on 16 vCPUs.", "PBEsol+U DFPT permittivity and Born charges with their ground state (24 atoms, 48 k-points, 432-point k-mesh for the field's response in a reduced basis, spin-polarised): 12 min on 32 vCPUs (AMD EPYC).", "Together these used 90 vCPU-hours."]}}